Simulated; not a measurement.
{"title": "A matched pair for the selective deposition of C-doped Si: SiH₃Me, with no inhibitor, on H-terminated Si and on SiO₂", "precursor": "SiH₃Me [methylsilane]", "series": ["Selective deposition: SiH₃Me [methylsilane], with no inhibitor, on two surfaces. The first is each member in turn, and the second is amorphous SiO₂ with 4.1 OH per nm²", "Selective deposition: each precursor, with no inhibitor, on two surfaces. The first is Si(100)-(2×1), with one H on each dimer atom, and the second is amorphous SiO₂ with 4.1 OH per nm²"], "method": "Plane-wave PAW DFT, on periodic slabs. Learned potentials quenched any glass and proposed the poses and paths, and r²SCAN+rVV10 refined the lowest, so it gives the structures, bond lengths and charges. The other functionals' energies are single points on those structures, with hybrids only where the slab has a gap. A lower pose or path may exist, and only a few sorts of first reaction were searched.", "known_errors": "Such calculations failed our test of whether they predict a measured selectivity. A kinetic rule, which we fixed beforehand, turned their energies into a call of growth on one surface, on the other, or with no selectivity. It was right for 22 of 50 published cases (44%), where always saying “no selectivity” is right for 25. Of the 25 selective cases it got 6 and had 3 backwards, and it called 9 of the other 25 selective. Where all the functionals agreed it was right for 19 of 38. On 24 further cases it got 11, as does that same guess. This tests the slabs, the energies and that rule together, and says nothing of any one energy's accuracy. The simpler comparisons of rates that are given here weren't tested themselves, and neither they nor the methods' agreement should be read as a forecast of whether or where a film grows. Each surface is one small, ideal patch, which is taken to stay as it is. A rate is that of the most reactive site that was found, however scarce, so a face with few such sites can seem as reactive as one with many. Steps, grain boundaries, dirt, later reactions, the precursor's decomposition in the gas and the growth of nuclei are left out, so a ratio of first steps' rates isn't a film's selectivity. This method's transition states missed our check against measurements: r²SCAN+rVV10 put 18 of 19, mostly of small molecules on silicon and metals, lower against the gas than experiments do, and was off by 0.38 eV on average (76% of their mean size, or 3.7 decades in a rate at 250 °C), and rev-vdW-DF2 by 0.30 eV (59%). A second check judged r²SCAN+rVV10's mean errors by pass marks that we fixed beforehand. Its measurements are mostly of small molecules, and its desorptions mostly of weakly bound ones, near 200 K. The 55 free-energy barriers to desorption from metals were 22% off, mostly too high, which passes, but is no better than guessing one value for all (rev-vdW-DF2 was 30% off, mostly too low, and misses). Without Au and Ag r²SCAN+rVV10's error is 32%, which would miss. The 31 on bare oxides and graphite were 18% off, which passes (rev-vdW-DF2 was 29% off, and misses). The 20 prefactors of desorption were 1.5 decades off, mostly too high, which only just passes, but is no better than guessing one value for all. The 16 free-energy barriers to a first reaction on metals were 26% off, mostly too low, which misses (rev-vdW-DF2 was 26% off, mostly too low, and misses). The 14 free-energy barriers to a layer's decomposition on metals were 51% off, mostly too high, which misses, and is no better than guessing one value for all (rev-vdW-DF2 was 50% off, and misses). The worst was four times too high, in a perfect layer that left its fragments no free site, and 3 more layers gave no value. The 10 chances that a precursor reacts at a collision were 4.2 decades off, too high in 8, which misses, and is no better than guessing one value for all (rev-vdW-DF2 was 4.0 decades off, too high in 8, and misses). About half of those references are our estimates from the dose that saturates a face, whereas the calculation is for its best site. The 12 chances that H₂ or CH₄ reacts at a collision with a metal were 1.6 decades off, too high in 12, which passes (rev-vdW-DF2 was 1.0 decades off, too high in 10, and passes). The 43 full layers' densities were 27% off, which misses. On metals the outcome was right for 42 of 43 molecules that react on heating, and 18 of 27 that leave whole, which misses. Another 5 of its slowest cases hadn't ended. No rate was checked for a precursor of Mo, Ru or Hf, on a native oxide, or for any precursor on a layer. Our H-terminated Si(100) is taken to keep all its H, but a dimer's loss of H₂ costs only 2.2 eV on average in r²SCAN+rVV10. So a hot face has some bare dimers, whose reactions are left out, and can outweigh those that are given. The SiO₂ slab isn't in its lowest form. The values here count from the slab as it was prepared, unless they say otherwise.", "definitions": "Energies are electronic ones, in eV, with no zero-point term. A binding energy, a top and a reaction energy count from the surface and the molecule apart, and are negative where they lie lower. A reaction's top is its highest saddle, or what stands in for one, and its products may lie higher still. Its barrier is that top above the whole molecule's bound state, as it's given. No barrier was searched between that state and the gas or a path's start, so the desorption barrier is taken as the binding's size. A reaction's values are those of the site where its path was followed, and its product may lie lower at another. A table of the fastest reaction's rates takes each method's own fastest at each temperature. A star marks what is bound to the surface, and ·H a molecule or ligand that has taken up a hydrogen.", "rates": {"about": "Rates are by transition-state theory, from each named method's energies on r²SCAN+rVV10's structures, with a value for each temperature. The spread is the range of the methods' logarithms. rev-vdW-DF2 and optB88-vdW are close kin, so their agreement shows little. Gases are ideal, with their translation, rigid rotation, symmetry number and spin. Calculated vibrations are r²SCAN+rVV10's harmonic ones, of the whole molecule and of the surface's light atoms that it engages. A small imaginary one counts as real, and any under 50 cm⁻¹ is raised to that. Estimated vibrations come from a rule of ours, which turns a gas's rigid motions into soft vibrations and is fitted to calculated ones, so their prefactors are only typical ones. On 919 calculated states, most of them outside that fit, it misses the free energy's thermal part by 12% on average (about 13-fold in a rate at 280 °C), and by far more with bulky ligands, so it's shifted to match a like calculated state where there is one. Every site is taken to cover 0.2 nm², to match the calculated one, to ignore its neighbours and to trap each molecule that strikes it while it's empty. Desorption follows from that by detailed balance. “At once” marks a constant over kT/h, about 10¹³ s⁻¹, where this theory fails and no spread is given. A reaction's rate is how fast an unreacted site is converted for good, if that were its only reaction. A product can fall back until its by-product leaves, or until a further step uses it up, which is assumed to take a second. Only the time that a site spends unreacted is counted, so a rate can exceed that step's. The rate includes the wait for a molecule, so it can't exceed the collisions, and methods that all reach that limit may still differ on the barrier. Tunnelling, other conformers and a weakly bound molecule's free gliding are left out, so the spread isn't the whole error. These are single steps on an ideal face, and not rates of growth.", "celsius": [400, 500, 600], "pressures_Pa": {"precursor": 10}}, "surfaces": {"H-terminated Si": {"is": "Si(100)-(2×1), with one H on each dimer atom", "note": "This is the flat monohydride, whereas a wafer that was last cleaned in HF is rougher and richer in H.", "slab's_band_edges_from_the_vacuum_eV": {"r²SCAN+rVV10": {"highest_filled": -5.24, "lowest_empty": -3.56}, "HSE06-D3(BJ)": {"highest_filled": -5.49, "lowest_empty": -3.37}}}, "SiO₂": {"is": "amorphous SiO₂ with 4.1 OH per nm²", "note": "This is one patch of 1.5 nm² of one glass, whose sites differ from each other and from other patches'. It has strained small rings, and hollows about 5 Å deep.", "slab's_band_edges_from_the_vacuum_eV": {"r²SCAN+rVV10": {"highest_filled": -8.15, "lowest_empty": -1.93}, "HSE06-D3(BJ)": {"highest_filled": -9.09, "lowest_empty": -1.75}}}}, "precursor_on_the_clean_surfaces": {"H-terminated Si": {"cell": "1.18 nm², 80 atoms before the gas, 2×2 k-points and 510 eV", "whole_molecule": {"held_by": "no bond or hydrogen bond, going by distances", "shortest_distances_Å": {"its Si to the face's H": 2.93}, "binding_energy_eV": {"r²SCAN+rVV10": -0.24, "rev-vdW-DF2": -0.25, "optB88-vdW": -0.33, "HSE06-D3(BJ)": -0.36, "ωB97M-V": -0.33, "spread": "0.12 eV (50%)"}, "vibrations": "calculated", "desorption": {"log10_rate_constant_per_second": {"r²SCAN+rVV10": ["at once", "at once", "at once"], "rev-vdW-DF2": ["at once", "at once", "at once"], "optB88-vdW": ["at once", "at once", "at once"], "HSE06-D3(BJ)": ["at once", "at once", "at once"], "ωB97M-V": ["at once", "at once", "at once"]}}}, "fastest_reaction_by_r²SCAN+rVV10_at_500_C": {"equation": "SiH₃Me → SiH₂Me* + H*, opening one of the face's Si–Si bonds", "sort": "scission of its Si–H bond", "lengths_at_its_top_Å": {"Si–H, parting": 1.57, "Si–Si, parting": 3.44, "Si–Si, forming": 3.17, "H–Si, forming": 1.64}, "barrier_eV": {"r²SCAN+rVV10": 2.28, "rev-vdW-DF2": 2.15, "optB88-vdW": 2.17, "HSE06-D3(BJ)": 2.23, "ωB97M-V": 2.37, "spread": "0.22 eV (10%)"}, "top_eV": {"r²SCAN+rVV10": 2.04, "rev-vdW-DF2": 1.9, "optB88-vdW": 1.84, "HSE06-D3(BJ)": 1.87, "ωB97M-V": 2.04, "spread": "0.20 eV (10%)"}, "reaction_energy_eV": {"r²SCAN+rVV10": -0.25, "rev-vdW-DF2": -0.25, "optB88-vdW": -0.36, "HSE06-D3(BJ)": -0.38, "ωB97M-V": -0.32, "spread": "0.13 eV (52%)"}, "vibrations": "calculated", "log10_prefactor_per_second_at_500_C": 13.0}, "log10_rate_of_the_fastest_reaction_per_site_per_second": {"r²SCAN+rVV10": [-13.4, -11.3, -10.3], "rev-vdW-DF2": [-12.4, -10.6, -9.8], "optB88-vdW": [-11.9, -10.1, -9.6], "HSE06-D3(BJ)": [-12.1, -10.3, -9.5], "ωB97M-V": [-13.4, -11.3, -10.0], "spread": [1.5, 1.2, 0.8]}, "other_reactions": [{"equation": "Si–H* + SiH₃Me → Si–SiH₂Me* + H₂", "r²SCAN+rVV10": {"top_eV": 2.12, "reaction_energy_with_the_by_product_in_the_gas_eV": -0.2}}]}, "SiO₂": {"cell": "1.45 nm², 101 atoms before the gas, 1×1 k-points and 540 eV", "whole_molecule": {"held_by": "no bond or hydrogen bond, going by distances", "shortest_distances_Å": {"its H to the face's H": 2.08}, "bader_charge_of_the_bound_molecule_e": 0.02, "binding_energy_eV": {"r²SCAN+rVV10": -0.48, "rev-vdW-DF2": -0.48, "optB88-vdW": -0.65, "HSE06-D3(BJ)": -0.6, "ωB97M-V": -0.53, "spread": "0.17 eV (35%)"}, "vibrations": "calculated", "desorption": {"log10_prefactor_per_second_at_500_C": 14.6, "log10_rate_constant_per_second": {"r²SCAN+rVV10": [12.2, 12.5, 12.7], "rev-vdW-DF2": [12.2, 12.5, 12.7], "optB88-vdW": [10.9, 11.4, 11.7], "HSE06-D3(BJ)": [11.3, 11.7, 12.0], "ωB97M-V": [11.8, 12.2, 12.4], "spread": [1.3, 1.1, 1.0]}}}, "fastest_reaction_by_r²SCAN+rVV10_at_500_C": {"equation": "O–H* + SiH₃Me → O–SiH₂Me* + H₂", "sort": "exchange of its H with the face's O–H", "lengths_at_its_top_Å": {"O–H, parting": 1.18, "Si–H, parting": 1.72, "H–H, forming": 1.03, "Si–O, forming": 1.84}, "barrier_eV": {"r²SCAN+rVV10": 1.49, "rev-vdW-DF2": 1.5, "optB88-vdW": 1.56, "HSE06-D3(BJ)": 1.64, "ωB97M-V": 1.78, "spread": "0.29 eV (19%)"}, "top_eV": {"r²SCAN+rVV10": 1.01, "rev-vdW-DF2": 1.02, "optB88-vdW": 0.91, "HSE06-D3(BJ)": 1.05, "ωB97M-V": 1.25, "spread": "0.34 eV (34%)"}, "reaction_energy_with_the_by_product_in_the_gas_eV": {"r²SCAN+rVV10": -1.1, "rev-vdW-DF2": -1.08, "optB88-vdW": -1.28, "HSE06-D3(BJ)": -1.07, "ωB97M-V": -1.13, "spread": "0.21 eV (19%)"}, "desorption_barrier_of_the_by_product_eV": {"r²SCAN+rVV10": 0.04, "rev-vdW-DF2": 0.05, "optB88-vdW": 0.07, "HSE06-D3(BJ)": 0.06, "ωB97M-V": 0.05, "spread": "0.03 eV"}, "vibrations": "calculated", "log10_prefactor_per_second_at_500_C": 10.8}, "log10_rate_of_the_fastest_reaction_per_site_per_second": {"r²SCAN+rVV10": [-6.8, -5.9, -5.2], "rev-vdW-DF2": [-6.9, -5.9, -5.2], "optB88-vdW": [-6.0, -5.2, -4.5], "HSE06-D3(BJ)": [-7.1, -6.1, -5.4], "ωB97M-V": [-8.6, -7.5, -6.5], "spread": [2.6, 2.3, 2.0]}}}, "comparison": {"about": "These are calculated steps on ideal slabs, and no forecast of whether or where a film grows, even where the methods agree. A rule that we built on such steps called 22 of 50 published cases of selective deposition rightly (44%), where always saying “no selectivity” gets 25. What follows comes from the same states as the rates above. The precursor's uptake is how often an empty site gains it for at least a second. Where the bound molecule stays that long, every collision is assumed to count, less any that a calculated saddle before that state turns back. Otherwise it's the collisions times the chance of its likeliest reaction that leaves its central atom there. It has a range where a product can fall back or carry that atom off, or where the whole molecule, if it ignored its neighbours, would fill most sites but leaves within a second, as the further step that uses that state up takes a second or no time. Where r²SCAN+rVV10 has a by-product leave within that second, its calculated exit is the further step, and gives no range.", "log10_of_the_precursor's_uptake_on_H-terminated Si_over_that_on_SiO₂": {"r²SCAN+rVV10": [-6.6, -5.5, -5.2], "rev-vdW-DF2": [-5.5, -4.7, -4.6], "optB88-vdW": [-5.9, -4.9, "-5.1 to -4.0"], "HSE06-D3(BJ)": [-5.1, -4.2, -4.2], "ωB97M-V": [-4.8, -3.9, -3.5], "spread": [1.8, 1.6, 1.7]}, "at_500_C": "By r²SCAN+rVV10, on H-terminated Si the precursor is taken up by reacting (SiH₃Me → SiH₂Me* + H*, opening one of the face's Si–Si bonds), at under 10^-10 s⁻¹. On H-terminated Si every H is taken to stay, but some may leave as H₂ at this temperature, and the uptake at the freed atoms, which is left out, could be far faster and so overturn any lead of the other face's. On SiO₂ the precursor is taken up by reacting (O–H* + SiH₃Me → O–SiH₂Me* + H₂), at about 10^-6 s⁻¹. Its calculated uptake is at least tenfold faster on SiO₂ by all 5 methods. It's under 10^-4 s⁻¹ on both by all 5 methods."}, "run_times": {"about": "Measured hours of all the calculations that this pair draws on, most of which other records share. A card is a GPU.", "programs": ["dft", "dft", "PET-MAD-S 1.6.0", "simple-dftd3 1.7"], "r²SCAN+rVV10": {"core_hours": 89.27}, "rev-vdW-DF2": {"core_hours": 4.43}, "optB88-vdW": {"core_hours": 3.44}, "HSE06-D3(BJ)": {"core_hours": 19.55, "card_hours": 0.01}, "ωB97M-V": {"core_hours": 30.5, "card_hours": 0.02}, "searches, and other runs": {"core_hours": 49.96, "card_hours": 0.09}}}